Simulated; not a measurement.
{"formula": "DyHg3", "space_group": "P6_3/mmc", "property": "electric field gradients and quadrupole couplings", "method": {"name": "r²SCAN", "program": "our DFT code", "known_error": "These runs use's own PAW data, which differ from the ground state's."}, "notes": ["The gradients are for atoms at rest. Vzz is the tensor's principal value of largest size. A coupling is the size of eQVzz/h, for the isotope's tabulated quadrupole moment Q (Stone, IAEA, INDC(NDS)-0833, 2021).", "Spin–orbit coupling is left out, which can move the gradients at and beside Hg. In our tests it moved some heavy elements' by next to nothing, and Bi's in Bi₂Se₃ by over half.", "We haven't compared a gradient at Hg with measurement, so the known error doesn't cover it.", "In our tests on five metals of lanthanides with 4f in the core, each relaxed in both codes, our DFT code's and VASP's gradients at atoms other than the lanthanide and Pt differed by up to a quarter, and small ones and their asymmetries by more.", "Any hyperfine field from the 4f moments of Dy is left out.", "The remaining notes are on the crystal's structure and ground state.", "Dy is calculated as trivalent, with its 4f electrons held in the core, so their moment and levels are left out. Its PAW file is pslibrary's, regenerated with an added f projector that was set by agreement with VASP.", "The ground state's values with spin–orbit coupling are our DFT code's without it, plus the changes that VASP finds in r²SCAN, since our DFT code can't add it with our PAW files that hold 4f electrons in the core."], "caution": "Some of these results are doubtful; see the notes after them.", "structure": {"cell": {"a": 6.589, "c": 4.928}, "sites": [["Dy", "2c", "1/3", "2/3", 0.25], ["Hg", "6h", 0.8339, 0.6678, 0.25]], "relaxed_in": "r²SCAN", "starting_structure": "a calculated one from the Materials Project"}, "values": {"sites": {"Dy": {"Vzz_1e21_V_per_m2": null}, "Hg": {"Vzz_1e21_V_per_m2": -13.8, "asymmetry": 0.97, "Vzz_axis": "at right angles to c (towards a neighbouring Dy)", "isotope": "201Hg", "quadrupole_coupling_size_MHz": 129, "highest_NQR_line_MHz": 73.9}}}, "ground_state": {"method": "r²SCAN", "program": "our DFT code", "energy_above_hull_meV_per_atom": 0, "magnetic_order_without_4f_moments": "none"}, "notes_on_the_results": {"notes": ["In 10²¹ V/m², Vzz comes out as +2.83 (asymmetry 0.00) at Dy. That isn't given as a value, since the 4f electrons are frozen as a round shell, which leaves out their own gradient.", "Where the asymmetry is near 1, Vzz's sign and axis say little."]}, "run_times": {"this_property": ["Our DFT code, r²SCAN single point with electric field gradients (8 atoms, 2,873 k-points): 64 s on 4 vCPUs (Intel Xeon).", "Our DFT code, r²SCAN single point with electric field gradients on a coarser k-mesh as a check (8 atoms, 1,300 k-points): 25 s on 4 vCPUs (Intel Xeon).", "Together these used 5.9 vCPU-minutes."]}}